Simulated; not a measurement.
{"material": "MgY on SiGe(110)", "family": "metallic compounds on silicon and germanium", "design": {"semiconductor": "SiGe", "face": "(110)", "contact": "MgY"}, "name": "MgY on SiGe(110)", "semiconductor": "SiGe", "semiconductor_face": "(110)", "contact": "MgY", "contact_structure": "relaxed from COD 1539461", "contact_space_group": "Pm-3m", "spin": "none, so any magnetic order is left out", "terminating_element": null, "segregated_element": null, "method": "Periodic cells of alternating semiconductor and contact, each with two interfaces and its own orientation of the contact, which takes the strain. The learned potential PET-MAD chose each cell's endings and arrangement. Our DFT code then relaxed all but the semiconductor's middle in r²SCAN (PAW, 480 eV). A barrier joins r²SCAN's Fermi level to the bulk's HSE06 band edges through the electrostatic potential in that middle, with spin–orbit coupling in the valence edge. It and the interface energy are means of the cell's two interfaces. The interface energy is against the bulk semiconductor and the strained contact, whose strain energy is the learned potential's, at the chemical potentials given, which are in the middle of any range that is left free, and against the pure element for any added atoms. That with no reservoir has each cell at the potentials that favour it least, of those that the two crystals allow. A relaxation has settled once its forces are under 0.12 eV/Å and the next step promises under 0.03 eV, or once they are under 0.35 eV/Å and two steps have gained under 0.03 eV.", "check_against_measurements": {"summary": "This method failed its comparison with measurements on such contacts. Against published barriers of 12 compound contacts on Si and Ge, half of them sputtered nitrides and most with one reading, it was 0.30 eV off (root mean square). The difference between two contacts was 0.36 eV off, which is worse than the 0.26 eV of predicting none, and had the right sign in only 7 of 18 pairs that differ by 0.2 eV or more. Three of the nitrides, including the worst miss, had an amorphous layer at the interface, which the calculation lacks, but it fails without them too. SiGe and interface energies are unchecked. So these values are this method's, and aren't known to be a real contact's.", "properties": {}}, "notes": ["every interface is clean and at 0 K; the search lets the outer 3 to 4 Å of each crystal mix, which for a reactive metal can take up most or all of the contact, as that may be only 11 Å thick", "the search is short and can miss the lowest arrangement, and the barriers have no image lowering or band bending", "the k-mesh is shifted to leave out the zone's centre, so states at a band's very edge aren't sampled; a negative barrier means that the Fermi level lies in the band, and its size is rough", "VASP supplied the band edges' small steps from the k-mesh to the true extrema, and the spin–orbit shift", "SiGe is an ordered crystal, which stands for the alloy with equal parts"], "caution": "Some of these results are doubtful; see the notes after them.", "electron_barrier_eV": 0.57, "hole_barrier_eV": 0.47, "hse06_band_gap_eV": 1.03, "interface_energy_J_per_m2": -1.13, "interface_energy_with_no_reservoir_J_per_m2": -1.02, "values_are": "means over the cells", "cells_without_a_result": 0, "barrier_standard_error_eV": 0.09, "barrier_standard_error_is": "from the difference between a cell's two interfaces", "chemical_potentials_against_the_elements_eV": {"Si": 0.01, "Ge": 0.01, "Mg": -0.13, "Y": -0.13}, "cells": [{"contact_face": "(110)", "contact_strains_percent": [2.7, 2.7], "area_angstrom2": 43.5, "formula": "Ge27Mg10Si24Y15", "electron_barrier_eV": 0.66, "hole_barrier_eV": 0.38, "interface_energy_J_per_m2": -1.36, "rough_electron_barriers_at_the_semiconductors_upper_and_lower_faces_from_the_field_in_its_middle_eV": [0.83, 0.48], "k_mesh": [4, 4, 1], "largest_force_eV_per_angstrom": 0.069, "relaxation_settled": true, "thickest_mixed_layer_angstrom": 2.1, "contact_atoms": 25, "contact_atoms_over_3.6_angstrom_from_the_semiconductors": 12, "structure_from_the_learned_potential": {"lattice_angstrom": [[3.921, 5.545, 0.0], [-3.921, 5.545, 0.0], [0.2, 3.22, 41.226]], "species": ["Y", "Y", "Mg", "Mg", "Mg", "Mg", "Y", "Y", "Si", "Si", "Ge", "Ge", "Y", "Y", "Si", "Si", "Ge", "Ge", "Ge", "Ge", "Si", "Si", "Si", "Si", "Ge", "Ge", "Si", "Si", "Ge", "Ge", "Si", "Si", "Ge", "Ge", "Si", "Si", "Ge", "Ge", "Si", "Si", "Ge", "Ge", "Si", "Si", "Ge", "Ge", "Si", "Si", "Ge", "Ge", "Ge", "Ge", "Si", "Si", "Si", "Si", "Ge", "Ge", "Y", "Y", "Y", "Ge", "Ge", "Ge", "Y", "Mg", "Y", "Mg", "Y", "Y", "Mg", "Mg", "Y", "Y", "Mg", "Mg"], "cartesian_positions_angstrom": [[-1.904, 4.17, -17.7], [1.925, 4.186, -17.679], [0.017, 6.981, -17.348], [0.009, 1.366, -17.341], [0.021, 9.766, -15.162], [0.006, 4.217, -15.129], [-1.947, 7.026, -14.572], [1.971, 7.025, -14.57], [1.979, 4.192, -13.265], [-1.954, 4.192, -13.256], [0.015, 5.693, -12.665], [0.014, 0.149, -12.67], [0.012, 8.428, -11.501], [0.014, 2.883, -11.507], [0.014, 5.502, -9.983], [0.012, 11.047, -9.983], [-1.947, 6.942, -9.838], [1.975, 6.944, -9.838], [0.006, 4.155, -7.89], [0.006, 9.7, -7.89], [-1.955, 2.745, -7.854], [1.966, 2.744, -7.855], [-3.918, 5.538, -5.905], [0.003, 5.538, -5.905], [-1.956, 6.93, -5.874], [1.965, 6.931, -5.874], [-1.96, 8.317, -3.921], [-1.96, 2.772, -3.921], [0.0, 9.703, -3.921], [0.0, 4.158, -3.921], [0.0, 0.0, -1.96], [0.0, 5.545, -1.96], [-1.96, 6.931, -1.96], [1.96, 6.931, -1.96], [-1.96, 8.317, 0.0], [-1.96, 2.772, 0.0], [0.0, 9.703, 0.0], [0.0, 4.158, 0.0], [-3.921, 5.545, 1.96], [0.0, 5.545, 1.96], [-1.96, 6.931, 1.96], [1.96, 6.931, 1.96], [1.96, 2.772, 3.921], [-1.96, 2.772, 3.921], [0.0, 9.703, 3.921], [0.0, 4.158, 3.921], [-3.906, 5.549, 5.866], [-0.022, 5.54, 5.889], [-1.962, 6.957, 5.896], [1.958, 6.91, 5.895], [0.032, 9.743, 7.834], [-0.046, 4.145, 7.857], [-1.944, 8.362, 7.861], [1.935, 8.242, 7.908], [-0.08, 5.528, 9.836], [-3.76, 5.523, 9.845], [-1.965, 7.174, 9.941], [1.95, 6.905, 9.958], [-1.827, 3.766, 11.645], [2.159, 4.45, 11.666], [-0.691, 6.708, 12.581], [-3.523, 5.932, 13.313], [0.167, 9.046, 13.737], [0.212, 4.299, 13.731], [2.299, 5.04, 15.436], [0.549, 2.143, 15.428], [-1.824, 4.662, 15.621], [0.046, 7.542, 15.932], [2.308, 7.454, 18.357], [-1.881, 7.332, 18.426], [0.325, 4.731, 18.304], [0.115, 10.04, 18.348], [2.162, 4.632, 21.081], [-1.741, 4.639, 21.031], [0.187, 1.857, 21.036], [0.24, 7.424, 20.873]]}, "structure_relaxed_in_r2scan": {"lattice_angstrom": [[3.921, 5.545, 0.0], [-3.921, 5.545, 0.0], [0.195, 3.237, 41.273]], "species": ["Y", "Y", "Mg", "Mg", "Mg", "Mg", "Y", "Y", "Si", "Si", "Ge", "Ge", "Y", "Y", "Si", "Si", "Ge", "Ge", "Ge", "Ge", "Si", "Si", "Si", "Si", "Ge", "Ge", "Si", "Si", "Ge", "Ge", "Si", "Si", "Ge", "Ge", "Si", "Si", "Ge", "Ge", "Si", "Si", "Ge", "Ge", "Si", "Si", "Ge", "Ge", "Si", "Si", "Ge", "Ge", "Ge", "Ge", "Si", "Si", "Si", "Si", "Ge", "Ge", "Y", "Y", "Y", "Ge", "Ge", "Ge", "Y", "Mg", "Y", "Mg", "Y", "Y", "Mg", "Mg", "Y", "Y", "Mg", "Mg"], "cartesian_positions_angstrom": [[-1.928, 4.146, -17.766], [1.936, 4.181, -17.757], [-0.0, 6.954, -17.415], [0.009, 1.369, -17.403], [0.01, 9.733, -15.161], [-0.004, 4.18, -15.138], [-1.957, 6.984, -14.507], [1.965, 6.984, -14.508], [1.965, 4.171, -13.294], [-1.958, 4.17, -13.284], [0.004, 5.612, -12.632], [0.004, 0.07, -12.64], [0.003, 8.39, -11.481], [0.003, 2.843, -11.49], [0.006, 5.527, -9.949], [0.003, 11.072, -9.953], [-1.958, 6.959, -9.823], [1.965, 6.961, -9.822], [0.002, 4.164, -7.862], [0.0, 9.707, -7.865], [-1.959, 2.758, -7.84], [1.961, 2.756, -7.841], [-3.92, 5.552, -5.89], [0.001, 5.553, -5.888], [-1.96, 6.94, -5.869], [1.961, 6.94, -5.869], [-1.96, 8.317, -3.921], [-1.96, 2.772, -3.921], [0.0, 9.703, -3.921], [0.0, 4.158, -3.921], [0.0, 0.0, -1.96], [0.0, 5.545, -1.96], [-1.96, 6.931, -1.96], [1.96, 6.931, -1.96], [-1.96, 8.317, 0.0], [-1.96, 2.772, 0.0], [0.0, 9.703, 0.0], [0.0, 4.158, 0.0], [-3.921, 5.545, 1.96], [0.0, 5.545, 1.96], [-1.96, 6.931, 1.96], [1.96, 6.931, 1.96], [1.96, 2.772, 3.921], [-1.96, 2.772, 3.921], [0.0, 9.703, 3.921], [0.0, 4.158, 3.921], [-3.901, 5.55, 5.859], [-0.018, 5.544, 5.884], [-1.959, 6.96, 5.889], [1.96, 6.912, 5.887], [0.036, 9.757, 7.832], [-0.037, 4.148, 7.85], [-1.934, 8.373, 7.842], [1.94, 8.263, 7.875], [-0.038, 5.563, 9.829], [-3.764, 5.555, 9.846], [-1.948, 7.196, 9.93], [1.973, 6.937, 9.936], [-1.844, 3.815, 11.567], [2.164, 4.452, 11.622], [-0.728, 6.688, 12.576], [-3.54, 5.883, 13.314], [0.224, 8.998, 13.701], [0.215, 4.28, 13.703], [2.299, 5.008, 15.388], [0.524, 2.112, 15.407], [-1.817, 4.627, 15.584], [0.046, 7.512, 15.895], [2.244, 7.427, 18.363], [-1.865, 7.308, 18.402], [0.301, 4.683, 18.314], [0.097, 10.055, 18.338], [2.143, 4.645, 21.091], [-1.734, 4.637, 21.037], [0.19, 1.868, 21.018], [0.208, 7.415, 20.913]]}}, {"contact_face": "(100)", "contact_strains_percent": [2.7, -3.1], "area_angstrom2": 87.0, "formula": "Ge48Mg19Si50Y26", "electron_barrier_eV": 0.51, "hole_barrier_eV": 0.52, "interface_energy_J_per_m2": -1.1, "rough_electron_barriers_at_the_semiconductors_upper_and_lower_faces_from_the_field_in_its_middle_eV": [0.6, 0.43], "depth_of_the_deepest_atom_whose_bonding_differs_from_the_bulks_angstrom": 3.9, "k_mesh": [6, 2, 1], "largest_force_eV_per_angstrom": 0.066, "relaxation_settled": true, "thickest_mixed_layer_angstrom": 7.1, "contact_atoms": 45, "contact_atoms_over_3.6_angstrom_from_the_semiconductors": 8, "structure_from_the_learned_potential": {"lattice_angstrom": [[0.0, 5.545, 0.0], [-15.682, 0.0, 0.0], [-6.269, -0.662, 37.488]], "species": ["Ge", "Si", "Mg", "Mg", "Mg", "Mg", "Si", "Mg", "Y", "Y", "Mg", "Y", "Y", "Si", "Si", "Ge", "Ge", "Si", "Ge", "Si", "Si", "Y", "Y", "Si", "Ge", "Ge", "Y", "Si", "Si", "Si", "Si", "Ge", "Ge", "Ge", "Ge", "Si", "Si", "Si", "Si", "Ge", "Ge", "Ge", "Ge", "Si", "Si", "Si", "Si", "Ge", "Ge", "Ge", "Ge", "Si", "Si", "Si", "Si", "Ge", "Ge", "Ge", "Ge", "Si", "Si", "Si", "Si", "Ge", "Ge", "Ge", "Ge", "Si", "Si", "Si", "Si", "Ge", "Ge", "Ge", "Ge", "Si", "Si", "Si", "Si", "Ge", "Ge", "Ge", "Ge", "Si", "Si", "Si", "Si", "Ge", "Ge", "Ge", "Ge", "Si", "Si", "Si", "Ge", "Ge", "Ge", "Si", "Si", "Y", "Ge", "Ge", "Ge", "Ge", "Si", "Y", "Ge", "Y", "Y", "Y", "Si", "Si", "Si", "Si", "Y", "Y", "Mg", "Mg", "Ge", "Mg", "Mg", "Mg", "Mg", "Mg", "Ge", "Y", "Y", "Y", "Y", "Y", "Y", "Mg", "Mg", "Mg", "Mg", "Mg", "Mg", "Y", "Y", "Y", "Y", "Y", "Y"], "cartesian_positions_angstrom": [[-13.052, 2.688, -15.92], [-2.048, 2.193, -14.732], [-15.278, 0.658, -15.124], [-4.5, 0.588, -14.857], [-9.652, 0.194, -14.743], [-7.051, 3.017, -14.652], [-11.842, 4.125, -14.379], [-1.961, -0.651, -13.89], [-12.54, 1.282, -13.383], [-0.075, 2.546, -12.478], [-9.646, 3.413, -12.694], [-6.978, 0.2, -12.823], [-3.878, 2.387, -12.15], [-13.169, 3.997, -12.398], [-15.181, -0.212, -12.516], [-4.16, -0.385, -12.27], [-9.987, 0.745, -12.018], [-6.874, 3.076, -11.617], [-1.517, 2.24, -10.121], [-11.949, 5.292, -10.841], [-8.226, 1.491, -10.479], [-1.892, -0.492, -10.295], [-12.06, 2.5, -10.058], [-7.023, 4.961, -9.983], [-14.736, 1.002, -9.926], [-4.927, 0.63, -9.626], [-9.902, 5.412, -8.924], [-9.908, 2.574, -7.952], [-1.884, 3.021, -7.909], [-14.01, 2.696, -7.884], [-5.654, 2.479, -7.96], [-15.613, 4.501, -7.934], [-3.995, 4.273, -7.951], [-7.679, 3.829, -7.869], [-11.961, 3.951, -7.594], [-11.807, 0.02, -5.876], [-7.777, -0.097, -5.969], [-3.893, -0.017, -5.896], [-0.031, 0.063, -5.843], [-13.779, 1.422, -5.86], [-9.761, 1.325, -5.885], [-5.835, 1.347, -5.861], [-1.975, 1.472, -5.951], [-9.802, 2.772, -3.921], [-5.881, 2.772, -3.921], [-1.96, 2.772, -3.921], [-13.722, 2.772, -3.921], [-11.762, 4.158, -3.921], [-7.841, 4.158, -3.921], [-3.921, 4.158, -3.921], [0.0, 4.158, -3.921], [-7.841, 0.0, -1.96], [-3.921, 0.0, -1.96], [0.0, 0.0, -1.96], [-11.762, 0.0, -1.96], [-9.802, 1.386, -1.96], [-5.881, 1.386, -1.96], [-1.96, 1.386, -1.96], [-13.722, 1.386, -1.96], [-5.881, 2.772, 0.0], [-1.96, 2.772, 0.0], [-13.722, 2.772, 0.0], [-9.802, 2.772, 0.0], [-7.841, 4.158, 0.0], [-3.921, 4.158, 0.0], [0.0, 4.158, 0.0], [-11.762, 4.158, 0.0], [-3.921, 0.0, 1.96], [0.0, 0.0, 1.96], [-11.762, 0.0, 1.96], [-7.841, 0.0, 1.96], [-5.881, 1.386, 1.96], [-1.96, 1.386, 1.96], [-13.722, 1.386, 1.96], [-9.802, 1.386, 1.96], [-1.96, 2.772, 3.921], [-13.722, 2.772, 3.921], [-9.802, 2.772, 3.921], [-5.881, 2.772, 3.921], [-3.921, 4.158, 3.921], [0.0, 4.158, 3.921], [-11.762, 4.158, 3.921], [-7.841, 4.158, 3.921], [-0.179, -0.214, 6.034], [-11.755, -0.074, 5.979], [-7.816, -0.001, 5.857], [-3.916, 0.155, 5.786], [-1.884, 1.477, 5.888], [-13.78, 1.276, 6.03], [-9.787, 1.338, 5.852], [-5.908, 1.457, 5.891], [-1.403, 3.443, 7.341], [-5.753, 2.919, 7.82], [-9.466, 2.548, 7.88], [-11.592, 4.049, 7.969], [-3.73, 4.263, 7.649], [-7.797, 4.281, 7.881], [-3.854, 0.306, 9.412], [-13.61, 2.573, 8.129], [-0.873, 0.279, 9.341], [-15.69, 3.094, 9.256], [-5.971, 1.579, 9.808], [-8.398, 0.58, 9.635], [-13.524, 0.97, 9.955], [-11.337, 5.284, 10.161], [-10.938, 2.496, 10.347], [-3.008, 4.296, 11.126], [-6.129, 4.27, 11.335], [-3.842, 1.611, 11.904], [-0.498, 2.91, 12.144], [-8.642, 2.737, 12.082], [-1.252, 0.169, 12.243], [-6.768, 1.33, 12.501], [-13.342, 2.523, 12.012], [-9.33, 5.452, 12.507], [-13.198, 5.276, 12.624], [-3.228, 4.516, 13.792], [-11.078, 2.601, 13.558], [-5.414, 2.844, 14.054], [-2.888, 1.907, 15.058], [-5.858, 5.565, 14.795], [-8.182, 2.718, 14.729], [-0.438, 5.272, 14.807], [-13.969, 2.401, 14.72], [-11.194, 5.426, 14.919], [-5.765, 2.708, 16.883], [-2.927, 4.919, 17.057], [-11.162, 2.601, 16.828], [-8.686, 5.474, 16.594], [-0.418, 2.338, 17.144], [-13.574, 5.22, 16.76], [-5.752, 5.485, 18.647], [-3.233, 2.106, 18.839], [-11.077, 5.404, 18.816], [-8.498, 2.704, 18.412], [-0.355, 5.103, 19.046], [-13.486, 2.41, 19.042], [-6.324, 2.706, 20.757], [-3.174, 4.849, 20.642], [-10.557, 2.638, 20.936], [-8.411, 5.492, 20.296], [-0.611, 2.29, 21.009], [-13.404, 5.182, 20.844]]}, "structure_relaxed_in_r2scan": {"lattice_angstrom": [[0.0, 5.545, 0.0], [-15.682, 0.0, 0.0], [-6.353, -0.61, 37.512]], "species": ["Ge", "Si", "Mg", "Mg", "Mg", "Mg", "Si", "Mg", "Y", "Y", "Mg", "Y", "Y", "Si", "Si", "Ge", "Ge", "Si", "Ge", "Si", "Si", "Y", "Y", "Si", "Ge", "Ge", "Y", "Si", "Si", "Si", "Si", "Ge", "Ge", "Ge", "Ge", "Si", "Si", "Si", "Si", "Ge", "Ge", "Ge", "Ge", "Si", "Si", "Si", "Si", "Ge", "Ge", "Ge", "Ge", "Si", "Si", "Si", "Si", "Ge", "Ge", "Ge", "Ge", "Si", "Si", "Si", "Si", "Ge", "Ge", "Ge", "Ge", "Si", "Si", "Si", "Si", "Ge", "Ge", "Ge", "Ge", "Si", "Si", "Si", "Si", "Ge", "Ge", "Ge", "Ge", "Si", "Si", "Si", "Si", "Ge", "Ge", "Ge", "Ge", "Si", "Si", "Si", "Ge", "Ge", "Ge", "Si", "Si", "Y", "Ge", "Ge", "Ge", "Ge", "Si", "Y", "Ge", "Y", "Y", "Y", "Si", "Si", "Si", "Si", "Y", "Y", "Mg", "Mg", "Ge", "Mg", "Mg", "Mg", "Mg", "Mg", "Ge", "Y", "Y", "Y", "Y", "Y", "Y", "Mg", "Mg", "Mg", "Mg", "Mg", "Mg", "Y", "Y", "Y", "Y", "Y", "Y"], "cartesian_positions_angstrom": [[-12.906, 2.622, -15.968], [-1.925, 2.089, -14.778], [-15.196, 0.622, -15.153], [-4.434, 0.551, -14.949], [-9.612, 0.142, -14.844], [-6.98, 2.97, -14.774], [-11.841, 4.113, -14.437], [-1.874, -0.78, -14.0], [-12.499, 1.259, -13.409], [-0.068, 2.483, -12.414], [-9.621, 3.437, -12.775], [-6.918, 0.145, -12.882], [-3.942, 2.288, -12.195], [-13.143, 3.996, -12.421], [-15.17, -0.28, -12.563], [-4.077, -0.51, -12.487], [-9.952, 0.772, -12.115], [-6.912, 3.053, -11.598], [-1.624, 2.167, -10.124], [-11.826, 5.244, -10.905], [-8.233, 1.446, -10.551], [-2.042, -0.556, -10.307], [-12.101, 2.46, -10.059], [-7.042, 4.967, -10.006], [-14.81, 0.839, -9.964], [-4.952, 0.641, -9.59], [-9.895, 5.502, -8.846], [-9.993, 2.642, -7.867], [-1.93, 3.022, -7.918], [-13.962, 2.722, -7.849], [-5.69, 2.455, -7.939], [-15.62, 4.475, -7.931], [-4.06, 4.277, -7.933], [-7.729, 3.806, -7.899], [-11.963, 4.042, -7.62], [-11.819, 0.044, -5.846], [-7.786, -0.113, -5.969], [-3.913, -0.01, -5.885], [-0.038, 0.068, -5.85], [-13.791, 1.428, -5.853], [-9.764, 1.331, -5.868], [-5.861, 1.341, -5.84], [-1.986, 1.478, -5.951], [-9.802, 2.772, -3.921], [-5.881, 2.772, -3.921], [-1.96, 2.772, -3.921], [-13.722, 2.772, -3.921], [-11.762, 4.158, -3.921], [-7.841, 4.158, -3.921], [-3.921, 4.158, -3.921], [0.0, 4.158, -3.921], [-7.841, 0.0, -1.96], [-3.921, 0.0, -1.96], [0.0, 0.0, -1.96], [-11.762, 0.0, -1.96], [-9.802, 1.386, -1.96], [-5.881, 1.386, -1.96], [-1.96, 1.386, -1.96], [-13.722, 1.386, -1.96], [-5.881, 2.772, 0.0], [-1.96, 2.772, 0.0], [-13.722, 2.772, 0.0], [-9.802, 2.772, 0.0], [-7.841, 4.158, 0.0], [-3.921, 4.158, 0.0], [0.0, 4.158, 0.0], [-11.762, 4.158, 0.0], [-3.921, 0.0, 1.96], [0.0, 0.0, 1.96], [-11.762, 0.0, 1.96], [-7.841, 0.0, 1.96], [-5.881, 1.386, 1.96], [-1.96, 1.386, 1.96], [-13.722, 1.386, 1.96], [-9.802, 1.386, 1.96], [-1.96, 2.772, 3.921], [-13.722, 2.772, 3.921], [-9.802, 2.772, 3.921], [-5.881, 2.772, 3.921], [-3.921, 4.158, 3.921], [0.0, 4.158, 3.921], [-11.762, 4.158, 3.921], [-7.841, 4.158, 3.921], [-0.185, -0.2, 6.011], [-11.74, -0.068, 5.979], [-7.821, -0.002, 5.853], [-3.916, 0.152, 5.796], [-1.893, 1.502, 5.909], [-13.771, 1.275, 6.066], [-9.781, 1.359, 5.866], [-5.914, 1.449, 5.871], [-1.39, 3.473, 7.351], [-5.766, 2.914, 7.772], [-9.447, 2.592, 7.873], [-11.572, 4.044, 7.982], [-3.732, 4.249, 7.659], [-7.777, 4.328, 7.908], [-3.851, 0.327, 9.387], [-13.576, 2.544, 8.178], [-0.892, 0.373, 9.392], [-15.657, 3.18, 9.248], [-5.925, 1.648, 9.799], [-8.294, 0.618, 9.712], [-13.553, 0.9, 9.979], [-11.362, 5.217, 10.206], [-10.956, 2.397, 10.31], [-2.988, 4.365, 11.114], [-6.199, 4.264, 11.356], [-3.922, 1.656, 11.87], [-0.493, 3.026, 12.105], [-8.65, 2.692, 12.045], [-1.326, 0.285, 12.28], [-6.816, 1.283, 12.625], [-13.371, 2.484, 12.018], [-9.396, 5.402, 12.476], [-13.184, 5.262, 12.67], [-3.226, 4.541, 13.764], [-11.095, 2.482, 13.502], [-5.425, 2.896, 14.04], [-2.834, 1.878, 14.997], [-5.819, 5.555, 14.826], [-8.155, 2.775, 14.72], [-0.426, 5.235, 14.797], [-14.038, 2.378, 14.703], [-11.146, 5.444, 14.98], [-5.709, 2.658, 16.87], [-2.921, 4.911, 17.033], [-11.168, 2.623, 16.761], [-8.603, 5.499, 16.639], [-0.42, 2.34, 17.176], [-13.626, 5.216, 16.741], [-5.769, 5.426, 18.555], [-3.208, 2.112, 18.823], [-11.074, 5.407, 18.758], [-8.484, 2.749, 18.404], [-0.394, 5.091, 19.033], [-13.464, 2.434, 19.043], [-6.279, 2.687, 20.695], [-3.225, 4.86, 20.579], [-10.538, 2.658, 20.928], [-8.393, 5.508, 20.308], [-0.614, 2.309, 21.018], [-13.44, 5.218, 20.799]]}}, {"contact_face": "(100)", "contact_strains_percent": [2.7, -3.1], "area_angstrom2": 87.0, "formula": "Ge50Mg18Si46Y27", "electron_barrier_eV": 0.53, "hole_barrier_eV": 0.5, "interface_energy_J_per_m2": -0.94, "rough_electron_barriers_at_the_semiconductors_upper_and_lower_faces_from_the_field_in_its_middle_eV": [0.36, 0.7], "k_mesh": [4, 2, 1], "largest_force_eV_per_angstrom": 0.063, "relaxation_settled": true, "thickest_mixed_layer_angstrom": 4.7, "contact_atoms": 45, "contact_atoms_over_3.6_angstrom_from_the_semiconductors": 16, "structure_from_the_learned_potential": {"lattice_angstrom": [[7.841, 0.0, 0.0], [0.0, 11.089, 0.0], [-3.433, 1.407, 37.373]], "species": ["Mg", "Mg", "Mg", "Mg", "Mg", "Mg", "Y", "Y", "Y", "Y", "Y", "Ge", "Ge", "Y", "Ge", "Ge", "Ge", "Ge", "Y", "Y", "Si", "Si", "Ge", "Ge", "Si", "Si", "Si", "Si", "Ge", "Ge", "Si", "Ge", "Ge", "Si", "Si", "Si", "Si", "Si", "Si", "Ge", "Ge", "Ge", "Ge", "Si", "Si", "Si", "Si", "Ge", "Ge", "Ge", "Ge", "Si", "Si", "Si", "Si", "Ge", "Ge", "Ge", "Ge", "Si", "Si", "Si", "Si", "Ge", "Ge", "Ge", "Ge", "Si", "Si", "Si", "Si", "Ge", "Ge", "Ge", "Ge", "Si", "Si", "Si", "Si", "Ge", "Ge", "Ge", "Ge", "Si", "Si", "Si", "Si", "Ge", "Ge", "Ge", "Ge", "Ge", "Ge", "Si", "Ge", "Ge", "Si", "Si", "Si", "Y", "Ge", "Si", "Si", "Si", "Ge", "Ge", "Ge", "Y", "Y", "Si", "Ge", "Y", "Y", "Y", "Y", "Ge", "Si", "Mg", "Mg", "Mg", "Mg", "Mg", "Mg", "Y", "Y", "Y", "Y", "Y", "Y", "Mg", "Mg", "Mg", "Mg", "Mg", "Mg", "Y", "Y", "Y", "Y", "Y", "Y"], "cartesian_positions_angstrom": [[3.941, 0.716, -15.351], [-0.002, 0.72, -15.352], [0.032, 7.504, -15.186], [3.905, 7.504, -15.19], [3.917, 4.236, -14.83], [0.028, 4.234, -14.83], [1.968, 9.702, -14.014], [5.89, 9.669, -13.986], [5.888, 2.037, -12.732], [1.969, 2.086, -12.687], [5.886, 6.175, -12.407], [0.03, 8.318, -12.4], [3.906, 8.32, -12.401], [1.966, 6.095, -12.307], [0.025, 10.877, -12.228], [3.909, 10.878, -12.228], [3.969, 4.043, -11.986], [7.8, 4.042, -11.986], [5.888, 9.45, -10.48], [1.968, 9.342, -10.404], [0.128, 5.548, -9.982], [3.804, 5.55, -9.98], [5.889, 1.708, -9.842], [1.97, 1.703, -9.806], [0.018, 0.307, -9.745], [3.919, 0.305, -9.744], [5.889, 6.655, -9.63], [1.97, 8.081, -7.945], [0.033, 4.219, -7.915], [3.892, 4.22, -7.914], [5.889, 8.176, -7.827], [3.9, 9.62, -7.861], [0.04, 9.621, -7.862], [5.882, 2.887, -7.8], [1.962, 2.829, -7.744], [-0.013, -0.018, -5.921], [0.012, 5.532, -5.905], [3.94, -0.019, -5.92], [3.913, 5.533, -5.904], [5.885, 6.888, -5.821], [5.885, 1.408, -5.899], [1.964, 6.92, -5.861], [1.965, 1.358, -5.866], [1.96, 2.772, -3.921], [1.96, 8.317, -3.921], [5.881, 2.772, -3.921], [5.881, 8.317, -3.921], [0.0, 9.703, -3.921], [0.0, 4.158, -3.921], [3.921, 9.703, -3.921], [3.921, 4.158, -3.921], [3.921, 5.545, -1.96], [3.921, 0.0, -1.96], [0.0, 5.545, -1.96], [0.0, 0.0, -1.96], [1.96, 1.386, -1.96], [1.96, 6.931, -1.96], [5.881, 1.386, -1.96], [5.881, 6.931, -1.96], [5.881, 8.317, 0.0], [5.881, 2.772, 0.0], [1.96, 8.317, 0.0], [1.96, 2.772, 0.0], [3.921, 4.158, 0.0], [3.921, 9.703, 0.0], [0.0, 4.158, 0.0], [0.0, 9.703, 0.0], [0.0, 0.0, 1.96], [0.0, 5.545, 1.96], [3.921, 0.0, 1.96], [3.921, 5.545, 1.96], [5.881, 6.931, 1.96], [5.881, 1.386, 1.96], [1.96, 6.931, 1.96], [1.96, 1.386, 1.96], [1.96, 2.772, 3.921], [1.96, 8.317, 3.921], [5.881, 2.772, 3.921], [5.881, 8.317, 3.921], [0.0, 9.703, 3.921], [0.0, 4.158, 3.921], [3.921, 9.703, 3.921], [3.921, 4.158, 3.921], [3.97, 5.5, 5.955], [3.882, 0.041, 5.836], [0.014, 5.574, 5.91], [-0.035, -0.08, 5.915], [1.894, 1.362, 5.848], [1.999, 6.998, 5.903], [5.889, 1.305, 5.773], [5.88, 6.964, 5.949], [3.9, 9.824, 7.797], [4.09, 3.987, 7.941], [1.943, 8.447, 7.939], [7.744, 4.153, 7.894], [7.744, 9.659, 7.928], [5.974, 2.593, 7.741], [2.01, 2.718, 7.811], [5.697, 8.275, 7.99], [2.139, 5.811, 8.633], [4.614, 7.031, 9.87], [4.202, 11.082, 9.863], [6.614, 5.544, 9.889], [0.263, 11.045, 9.898], [2.199, 1.53, 9.866], [6.148, 1.52, 9.842], [0.577, 6.776, 10.735], [4.526, 3.836, 11.18], [0.456, 3.652, 11.348], [4.398, 9.323, 11.488], [0.403, 9.248, 11.595], [2.672, 7.136, 12.388], [6.264, 7.346, 12.456], [2.369, 11.192, 12.31], [6.298, 0.296, 12.403], [2.51, 4.094, 13.392], [6.368, 3.43, 13.487], [4.225, 2.047, 14.356], [4.376, 9.377, 14.31], [0.654, 2.027, 14.378], [0.352, 5.444, 14.37], [0.505, 9.301, 14.345], [4.61, 5.382, 14.45], [2.447, 11.135, 16.377], [2.468, 7.411, 16.258], [2.443, 3.797, 16.446], [6.363, 11.186, 16.334], [6.363, 7.478, 16.309], [6.399, 3.677, 16.47], [4.372, 1.951, 18.313], [4.405, 9.232, 18.198], [4.444, 5.608, 18.189], [0.542, 1.935, 18.319], [0.506, 9.221, 18.196], [0.478, 5.639, 18.204], [2.454, 11.08, 20.092], [2.463, 7.37, 20.147], [2.452, 3.889, 20.236], [6.371, 11.098, 20.047], [6.369, 7.37, 20.146], [6.381, 3.857, 20.233]]}, "structure_relaxed_in_r2scan": {"lattice_angstrom": [[7.841, 0.0, 0.0], [0.0, 11.089, 0.0], [-3.444, 1.389, 37.388]], "species": ["Mg", "Mg", "Mg", "Mg", "Mg", "Mg", "Y", "Y", "Y", "Y", "Y", "Ge", "Ge", "Y", "Ge", "Ge", "Ge", "Ge", "Y", "Y", "Si", "Si", "Ge", "Ge", "Si", "Si", "Si", "Si", "Ge", "Ge", "Si", "Ge", "Ge", "Si", "Si", "Si", "Si", "Si", "Si", "Ge", "Ge", "Ge", "Ge", "Si", "Si", "Si", "Si", "Ge", "Ge", "Ge", "Ge", "Si", "Si", "Si", "Si", "Ge", "Ge", "Ge", "Ge", "Si", "Si", "Si", "Si", "Ge", "Ge", "Ge", "Ge", "Si", "Si", "Si", "Si", "Ge", "Ge", "Ge", "Ge", "Si", "Si", "Si", "Si", "Ge", "Ge", "Ge", "Ge", "Si", "Si", "Si", "Si", "Ge", "Ge", "Ge", "Ge", "Ge", "Ge", "Si", "Ge", "Ge", "Si", "Si", "Si", "Y", "Ge", "Si", "Si", "Si", "Ge", "Ge", "Ge", "Y", "Y", "Si", "Ge", "Y", "Y", "Y", "Y", "Ge", "Si", "Mg", "Mg", "Mg", "Mg", "Mg", "Mg", "Y", "Y", "Y", "Y", "Y", "Y", "Mg", "Mg", "Mg", "Mg", "Mg", "Mg", "Y", "Y", "Y", "Y", "Y", "Y"], "cartesian_positions_angstrom": [[3.932, 0.786, -15.428], [-0.001, 0.788, -15.416], [0.044, 7.554, -15.191], [3.888, 7.553, -15.202], [3.911, 4.276, -14.905], [0.02, 4.282, -14.896], [1.966, 9.78, -13.991], [5.884, 9.735, -13.969], [5.884, 2.045, -12.745], [1.964, 2.103, -12.772], [5.886, 6.22, -12.48], [0.022, 8.357, -12.428], [3.907, 8.356, -12.426], [1.962, 6.172, -12.336], [0.025, 10.917, -12.169], [3.904, 10.918, -12.165], [3.943, 4.072, -12.005], [7.827, 4.068, -12.001], [5.885, 9.469, -10.474], [1.964, 9.379, -10.378], [0.108, 5.484, -9.977], [3.818, 5.482, -9.98], [5.884, 1.695, -9.859], [1.964, 1.698, -9.862], [0.013, 0.29, -9.612], [3.914, 0.288, -9.611], [5.883, 6.693, -9.696], [1.961, 8.063, -7.938], [0.041, 4.204, -7.906], [3.883, 4.204, -7.906], [5.883, 8.152, -7.825], [3.884, 9.604, -7.823], [0.04, 9.606, -7.823], [5.883, 2.875, -7.81], [1.962, 2.798, -7.765], [-0.02, -0.009, -5.901], [0.017, 5.53, -5.9], [3.942, -0.01, -5.901], [3.906, 5.531, -5.9], [5.882, 6.878, -5.82], [5.882, 1.417, -5.901], [1.961, 6.92, -5.853], [1.961, 1.357, -5.875], [1.96, 2.772, -3.921], [1.96, 8.317, -3.921], [5.881, 2.772, -3.921], [5.881, 8.317, -3.921], [0.0, 9.703, -3.921], [0.0, 4.158, -3.921], [3.921, 9.703, -3.921], [3.921, 4.158, -3.921], [3.921, 5.545, -1.96], [3.921, 0.0, -1.96], [0.0, 5.545, -1.96], [0.0, 0.0, -1.96], [1.96, 1.386, -1.96], [1.96, 6.931, -1.96], [5.881, 1.386, -1.96], [5.881, 6.931, -1.96], [5.881, 8.317, 0.0], [5.881, 2.772, 0.0], [1.96, 8.317, 0.0], [1.96, 2.772, 0.0], [3.921, 4.158, 0.0], [3.921, 9.703, 0.0], [0.0, 4.158, 0.0], [0.0, 9.703, 0.0], [0.0, 0.0, 1.96], [0.0, 5.545, 1.96], [3.921, 0.0, 1.96], [3.921, 5.545, 1.96], [5.881, 6.931, 1.96], [5.881, 1.386, 1.96], [1.96, 6.931, 1.96], [1.96, 1.386, 1.96], [1.96, 2.772, 3.921], [1.96, 8.317, 3.921], [5.881, 2.772, 3.921], [5.881, 8.317, 3.921], [0.0, 9.703, 3.921], [0.0, 4.158, 3.921], [3.921, 9.703, 3.921], [3.921, 4.158, 3.921], [3.958, 5.533, 5.93], [3.884, 0.018, 5.852], [0.028, 5.599, 5.876], [-0.044, -0.086, 5.912], [1.879, 1.35, 5.839], [2.009, 7.034, 5.956], [5.875, 1.305, 5.775], [5.892, 6.972, 5.948], [3.944, 9.775, 7.808], [4.02, 4.04, 7.884], [1.988, 8.441, 8.044], [7.699, 4.144, 7.803], [7.797, 9.688, 7.947], [5.901, 2.617, 7.725], [1.98, 2.742, 7.77], [5.768, 8.258, 8.012], [2.052, 5.786, 8.768], [4.794, 6.797, 9.796], [4.191, 11.08, 9.808], [6.792, 5.212, 9.933], [0.258, 11.138, 9.877], [2.258, 1.526, 9.781], [6.042, 1.52, 9.813], [0.823, 5.804, 11.29], [4.424, 3.801, 11.121], [0.287, 3.092, 11.353], [4.478, 9.647, 11.641], [0.489, 9.579, 11.658], [2.642, 7.654, 12.029], [6.466, 7.515, 12.129], [2.441, 11.51, 12.411], [6.336, 0.418, 12.477], [2.495, 3.43, 13.47], [6.262, 3.5, 13.516], [4.404, 1.986, 14.637], [4.414, 9.498, 14.344], [0.457, 2.015, 14.537], [0.525, 5.339, 14.086], [0.487, 9.505, 14.344], [4.384, 5.386, 14.244], [2.432, 11.183, 16.452], [2.438, 7.484, 16.164], [2.414, 3.823, 16.464], [6.379, 11.166, 16.468], [6.373, 7.483, 16.184], [6.384, 3.834, 16.449], [4.404, 2.009, 18.285], [4.386, 9.196, 18.177], [4.392, 5.711, 18.163], [0.48, 2.002, 18.325], [0.503, 9.191, 18.196], [0.495, 5.73, 18.205], [2.452, 11.13, 20.07], [2.46, 7.425, 20.182], [2.447, 3.896, 20.177], [6.357, 11.112, 20.059], [6.344, 7.407, 20.146], [6.361, 3.893, 20.174]]}}], "notes_on_the_results": {"notes": ["in all of its cells the two crystals have mixed, so the interface isn't abrupt: the barrier there is that of the mixed layer found, and not of the contact's own crystal and face, and the interface energy includes the heat of that reaction, as far as this thin cell and short search let it go", "the search could add or remove atoms at the chemical potentials given, as if from a reservoir, and the interface energy includes what that gained; had the two crystals been their only source, with pure elements left over, the same cells would give −1.02 J/m², or less if those elements reacted in turn"]}, "run_times": ["structure search with the learned potential PET-MAD, 4 runs (76 to 143 atoms): 334 to 725 s each on 16 vCPUs (AMD EPYC).", "r²SCAN relaxation in our DFT code, 3 runs (76 to 143 atoms): 62 to 169 s each on 16 vCPUs (AMD EPYC).", "r²SCAN single point in our DFT code (76 atoms): 150 s on 16 vCPUs (AMD EPYC).", "r²SCAN single point in our DFT code, 2 runs (141 to 143 atoms): 98 to 162 s each on 16 vCPUs (AMD EPYC, Intel Xeon)."]}